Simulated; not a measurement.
{"formula": "Sn4GeS5", "space_group": "I4", "property": "Mössbauer parameters", "of": {"nucleus": "119Sn"}, "method": {"name": "r²SCAN", "program": "dft", "known_error": "In our tests its isomer shifts missed 27 measured ones by 0.12 mm/s on average, and its splittings were typically a quarter off, and too large for tin(II)."}, "notes": ["The parameters are for atoms at rest. Velocities are for the γ ray of 23.87 keV. The splitting has the sign of eQVzz, for the excited level's tabulated quadrupole moment Q of −132 mb (Stone, IAEA, INDC(NDS)-0833, 2021).", "The isomer shift is against CaSnO₃ or SnO₂, from the density at the nucleus by a straight line that is fitted to the measured shifts of 27 sites. How well it ranks similar crystals hasn't been tested.", "Spin–orbit coupling is left out, which can move the gradients at and beside Sn. In our tests it moved some heavy elements' by next to nothing, and Bi's in Bi₂Se₃ by over half."], "values": {"sites": {"Sn": {"isomer_shift_mm_per_s": 3.75, "quadrupole_splitting_mm_per_s": -0.44, "Vzz_1e21_V_per_m2": 4.9, "asymmetry": 0.75, "Vzz_axis": "towards a neighbouring S"}}}, "structure": {"cell": {"a": 9.12, "c": 5.817}, "sites": [["Sn", "8c", 0.1066, 0.2988, 0], ["Ge", "2a", 0, 0, 0.4872], ["S", "2a", 0, 0, 0.0646], ["S", "8c", 0.104, 0.2838, 0.5368]], "relaxed_in": "r²SCAN", "starting_structure": "a calculated one from the Alexandria database"}, "ground_state": {"method": "r²SCAN", "program": "dft", "energy_above_hull_meV_per_atom": 113, "magnetic_order": "none"}, "notes_on_the_results": {"notes": ["By Löwdin's projections, Sn's valence shell holds 1.87 s and 1.66 p electrons, of which the p orbital along the axis of Vzz holds 0.53 electrons, and the two across it 0.56 each on average. These counts move charge from anions to cations, so they compare only between sites with like neighbours, and to about 0.03 electron. In our tests an imbalance of under 0.2 electron followed the gradient poorly. In a few test crystals an s electron was worth about +3.6 mm/s of shift, and a p electron −0.4.", "The remaining notes are on the crystal's structure and ground state.", "At its size, the gap in r²SCAN is typically 20 to 40% too narrow, by our tests, and can be under half the real one."]}, "run_times": {"this_property": ["r²SCAN single point with electric field gradients (10 atoms, 160 k-points): 12 s on 4 vCPUs (AMD EPYC).", "r²SCAN single point (10 atoms, 160 k-points): 17 s on 4 vCPUs (AMD EPYC).", "Together these used 1.9 vCPU-minutes."]}}